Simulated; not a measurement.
{"formula": "Yb3H8", "space_group": "P-31m", "property": "a calculation that gave no result", "of": {"calculation": "small strains"}, "method": {"name": "small strains, for the crystal as relaxed in r²SCAN", "program": "The DFT code for the ground state"}, "notes": ["The remaining notes are on the crystal's structure and ground state.", "The measured crystal that matches it was made under high pressure, and may be only metastable at normal pressure.", "r²SCAN binds trivalent Yb too weakly, by about 0.6 eV for each Yb atom beyond its usual error, and divalent YbCl₂ by 0.4, in our tests against measurement. It also puts Yb's filled 4f levels too high, which narrows the gap of a compound of divalent Yb or closes it.", "r²SCAN can give a metal moments that are too large, or that the real one lacks, and can choose the wrong order."], "caution": "The crystal's structure or ground state is in some doubt; see the notes after the results.", "structure": {"cell": {"a": 6.291, "c": 9.006}, "sites": [["Yb", "1a", 0, 0, 0], ["Yb", "2c", "1/3", "2/3", 0], ["Yb", "6k", 0.3178, 0, 0.3233], ["H", "2e", 0, 0, 0.3756], ["H", "4h", "1/3", "2/3", 0.2552], ["H", "6k", 0.2521, 0, 0.8169], ["H", "6k", 0.3488, 0, 0.5742], ["H", "6k", 0.3506, 0, 0.0794]], "relaxed_in": "r²SCAN", "starting_structure": "a measured one, of the deuterated compound, from the Crystallography Open Database"}, "ground_state": {"method": "r²SCAN", "program": "dft", "energy_above_hull_meV_per_atom": 22, "magnetic_order": "ferrimagnetic", "kind_of_order_is_decided_in_this_method": false}, "notes_on_the_results": {"notes": ["A strained cell's electrons did not reach self-consistency.", "The remaining notes are on the crystal's structure and ground state.", "The magnetic order is undecided, since the lowest states are too close to rank with confidence.", "In its magnetic order, a distortion shifts atoms by up to 0.01 Å, which is averaged out in the structure that is given."]}, "run_times": {"this_calculation": ["r²SCAN relaxation in a fixed cell for the elastic constants, with its SCF unconverged, 7 runs (33 atoms, 320 k-points, spin-polarised): 14 to 22 min each on 16 vCPUs (AMD EPYC), summing to 2.0 h."]}}